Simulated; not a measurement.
{"material": "amorphous Zr₀.₈Mg₀.₂O₁.₈ on 4H-SiC", "family": "amorphous insulators on GaN and silicon carbide", "design": {"channel": "4H-SiC", "host": "Zr", "guest": "Mg", "share": 0.2, "nitrogen": 0}, "what": "one cell of amorphous Zr₀.₈Mg₀.₂O₁.₈", "formula": "Mg7Zr28O63", "method": "Quenched from the melt with the learned potential PET-MAD, which also gave the vibrations, and relaxed with its cell in r²SCAN (our DFT code). The gap with vibrations is from one snapshot, so its difference from the gap at rest is noisy. A gap is at Γ. It passes over one filled level for every 20 anions, and up to as many empty ones that are spread over fewer than ten atoms. The optical permittivity is from r²SCAN in VASP.", "check_against_measurements": {"summary": "Barriers for holes were compared with 18 photoemission values from three groups, mostly of simple oxides on GaN. A change of insulator within one group's values was 0.63 eV off, against 1.03 eV for predicting no change, but among the metal oxides alone it was hardly better than predicting no change. Barriers for electrons failed the same check (1.6 eV off, no better than no change), and oxynitrides, the interface's own dipole and the other properties are unchecked.", "properties": {"barrier for holes": {"bar": "missed, with an error in a change of 0.63 eV, where 0.5 was allowed and predicting no change gives 1.03", "least_change_taken_as_resolved": "0.65 eV"}}, "failed": {"barrier for electrons": "an error in a change of 1.63 eV, against a bar of 0.50 and 1.60 for predicting no change"}}, "known_limit": "Against 12 measured cases on GaN and SiC, ten of this method's conduction edges were within about 0.8 eV, as often high as low. MgO's was about 3 eV too low, and that of an oxide of Al and Ti 1.5 eV too high. So a change in the barrier for electrons between insulators was no better than predicting none.", "caveats": ["By our own rule, a cell is partly crystallised if its cations' strongest Bragg peak is over half a perfect crystal's. Glassy ones have 0.15 to 0.4 of it, and some lie between.", "The hybrid's gaps of these glasses can miss those of real films by about 2 eV either way. Silica's is 9.9 eV against a measured 8.9 (Afanas'ev and Stesmans, 2000), and MgO's barriers on GaN are 2.3 eV for holes and 0.1 for electrons, against a measured 1.2 and 2.8 (Supardan and colleagues, 2019)."], "quench_ps": 14.4, "partly_crystallised": false, "density_g_cm3": 4.781, "optical_permittivity_zz": 3.966, "gap_ev": {"r2scan": 4.349, "hse06": 5.423, "dielectric_dependent_pbe0": 6.21, "dielectric_dependent_pbe0_with_vibrations": 6.017}, "cations": {"Mg": {"anions_around": 4.857, "median_bond_angstrom": 2.042}, "Zr": {"anions_around": 6.25, "median_bond_angstrom": 2.105}}, "largest_force_left_ev_angstrom": 0.036, "structure_from_learned_potential": {"lattice_angstrom": [[10.925, 0.0, 0.0], [0.0, 10.925, 0.0], [0.0, 0.0, 10.925]], "sites_fractional": [["Mg", 0.2594, 0.7127, 0.4032], ["Zr", 0.7465, 0.2852, 0.3288], ["Mg", 0.1789, 0.2929, 0.6889], ["Zr", 0.2843, 0.7648, 0.9015], ["Zr", 0.2559, 0.0126, 0.3553], ["O", 0.1203, 0.338, 0.5209], ["O", 0.5639, 0.3321, 0.8218], ["Zr", 0.7837, 0.8853, 0.0869], ["O", 0.8225, 0.3098, 0.1579], ["O", 0.011, 0.9477, 0.7685], ["O", 0.1544, 0.3852, 0.2509], ["O", 0.0642, 0.4013, 0.7871], ["O", 0.5032, 0.1203, 0.9324], ["Zr", 0.5356, 0.0683, 0.1137], ["O", 0.8992, 0.6944, 0.7564], ["O", 0.9518, 0.7867, 0.0643], ["O", 0.1479, 0.0723, 0.2048], ["O", 0.3969, 0.6616, 0.2924], ["Zr", 0.7702, 0.5924, 0.6552], ["O", 0.9345, 0.3382, 0.367], ["Zr", 0.5029, 0.5464, 0.4269], ["O", 0.51, 0.4161, 0.0299], ["Mg", 0.2532, 0.3913, 0.413], ["O", 0.4097, 0.2175, 0.1307], ["Zr", 0.9886, 0.5087, 0.4505], ["O", 0.4008, 0.4111, 0.5455], ["Zr", 0.4448, 0.7919, 0.1511], ["Zr", 0.8576, 0.8786, 0.7319], ["O", 0.6256, 0.9388, 0.46], ["O", 0.5958, 0.245, 0.4595], ["O", 0.6298, 0.6837, 0.3899], ["O", 0.6083, 0.5012, 0.5972], ["O", 0.0066, 0.0394, 0.9842], ["O", 0.6082, 0.8882, 0.1445], ["O", 0.3032, 0.1955, 0.3451], ["Zr", 0.8892, 0.1551, 0.0586], ["Zr", 0.3959, 0.5175, 0.1432], ["O", 0.8947, 0.0043, 0.1806], ["O", 0.7172, 0.061, 0.0163], ["O", 0.9099, 0.5515, 0.2761], ["Zr", 0.5411, 0.3187, 0.6243], ["O", 0.7803, 0.5841, 0.05], ["O", 0.112, 0.6723, 0.8931], ["O", 0.3075, 0.3665, 0.7977], ["Zr", 0.6635, 0.157, 0.84], ["Zr", 0.8936, 0.3329, 0.7488], ["Zr", 0.005, 0.1934, 0.4887], ["Zr", 0.1833, 0.4929, 0.8914], ["O", 0.8497, 0.9413, 0.5511], ["O", 0.697, 0.7605, 0.6222], ["Zr", 0.6973, 0.0767, 0.5567], ["O", 0.3538, 0.9269, 0.4944], ["O", 0.8207, 0.1526, 0.4407], ["O", 0.4128, 0.6663, 0.5358], ["O", 0.2748, 0.4086, 0.0371], ["O", 0.317, 0.6057, 0.8132], ["Zr", 0.2199, 0.2322, 0.153], ["Zr", 0.3982, 0.2837, 0.9339], ["O", 0.1549, 0.5724, 0.4373], ["O", 0.1766, 0.8449, 0.2888], ["O", 0.6225, 0.1733, 0.2349], ["O", 0.7622, 0.8241, 0.9077], ["O", 0.7968, 0.7825, 0.2575], ["O", 0.9849, 0.1957, 0.6685], ["Mg", 0.4413, 0.577, 0.6923], ["Zr", 0.9887, 0.4129, 0.1721], ["Zr", 0.77, 0.8104, 0.4444], ["O", 0.5797, 0.6234, 0.8191], ["O", 0.5152, 0.1316, 0.6623], ["O", 0.4532, 0.8253, 0.9667], ["O", 0.7206, 0.0136, 0.7405], ["O", 0.3115, 0.6666, 0.0718], ["O", 0.4002, 0.9666, 0.2096], ["O", 0.4909, 0.8763, 0.7077], ["O", 0.1125, 0.0568, 0.4571], ["O", 0.6655, 0.4552, 0.3287], ["O", 0.02, 0.5039, 0.0146], ["Zr", 0.1508, 0.0321, 0.8625], ["Mg", 0.4704, 0.2507, 0.3114], ["Mg", 0.5159, 0.8148, 0.5398], ["Zr", 0.3707, 0.0022, 0.663], ["O", 0.2428, 0.1702, 0.9669], ["O", 0.7933, 0.4886, 0.8235], ["O", 0.2608, 0.9012, 0.7787], ["O", 0.2406, 0.1267, 0.719], ["O", 0.8224, 0.24, 0.8994], ["O", 0.4114, 0.4256, 0.3058], ["Zr", 0.0742, 0.9137, 0.1418], ["Mg", 0.5869, 0.807, 0.8393], ["O", 0.8746, 0.6576, 0.4984], ["Zr", 0.7322, 0.608, 0.2353], ["O", 0.0419, 0.2594, 0.0814], ["Zr", 0.9308, 0.653, 0.938], ["Zr", 0.6428, 0.5107, 0.94], ["O", 0.727, 0.2472, 0.6728], ["O", 0.562, 0.6242, 0.1242], ["O", 0.1947, 0.8996, 0.0059], ["O", 0.8819, 0.4461, 0.5979]]}, "structure_after_r2scan": {"lattice_angstrom": [[10.88, 0.046, -0.477], [0.046, 11.017, 0.097], [-0.477, 0.097, 10.837]], "sites_fractional": [["Mg", 0.2566, 0.7062, 0.3915], ["Zr", 0.7523, 0.2815, 0.3295], ["Mg", 0.1878, 0.3169, 0.7052], ["Zr", 0.2568, 0.7851, 0.8821], ["Zr", 0.2655, 0.0177, 0.3558], ["O", 0.1298, 0.3419, 0.5311], ["O", 0.5683, 0.326, 0.8115], ["Zr", 0.7805, 0.8824, 0.0915], ["O", 0.8219, 0.3, 0.161], ["O", 0.0075, 0.9256, 0.7784], ["O", 0.1513, 0.3802, 0.2549], ["O", 0.0676, 0.4106, 0.8022], ["O", 0.498, 0.119, 0.9236], ["Zr", 0.5321, 0.0645, 0.1107], ["O", 0.8917, 0.6848, 0.7672], ["O", 0.9492, 0.787, 0.0776], ["O", 0.1488, 0.0773, 0.2011], ["O", 0.387, 0.6597, 0.2795], ["Zr", 0.7839, 0.583, 0.6435], ["O", 0.9405, 0.3335, 0.374], ["Zr", 0.5012, 0.5537, 0.4268], ["O", 0.5103, 0.4083, 0.0232], ["Mg", 0.2589, 0.3857, 0.4156], ["O", 0.4066, 0.2103, 0.1222], ["Zr", 0.9967, 0.5048, 0.4557], ["O", 0.4051, 0.4182, 0.552], ["Zr", 0.4383, 0.7901, 0.1444], ["Zr", 0.8475, 0.8662, 0.7352], ["O", 0.6213, 0.9361, 0.4585], ["O", 0.6024, 0.2395, 0.4543], ["O", 0.6312, 0.6744, 0.381], ["O", 0.631, 0.4887, 0.5737], ["O", 0.001, 0.0475, 0.9757], ["O", 0.6019, 0.8857, 0.1348], ["O", 0.3144, 0.1974, 0.3416], ["Zr", 0.8893, 0.1517, 0.0647], ["Zr", 0.405, 0.5132, 0.1342], ["O", 0.903, 0.9989, 0.1805], ["O", 0.7155, 0.0563, 0.0137], ["O", 0.9128, 0.5473, 0.2787], ["Zr", 0.5587, 0.3214, 0.6152], ["O", 0.7728, 0.5631, 0.0476], ["O", 0.0964, 0.6889, 0.9115], ["O", 0.3151, 0.4134, 0.8044], ["Zr", 0.6612, 0.1486, 0.8369], ["Zr", 0.9003, 0.3293, 0.7631], ["Zr", 0.0168, 0.1949, 0.5072], ["Zr", 0.182, 0.5189, 0.9038], ["O", 0.848, 0.9314, 0.5552], ["O", 0.6962, 0.7507, 0.6154], ["Zr", 0.7026, 0.0745, 0.5544], ["O", 0.3655, 0.9486, 0.5093], ["O", 0.8325, 0.1503, 0.4534], ["O", 0.4135, 0.6699, 0.5312], ["O", 0.2726, 0.4033, 0.0405], ["O", 0.2652, 0.6398, 0.7764], ["Zr", 0.2178, 0.2391, 0.1508], ["Zr", 0.3809, 0.274, 0.9218], ["O", 0.1612, 0.5678, 0.4387], ["O", 0.1849, 0.8512, 0.29], ["O", 0.6279, 0.1653, 0.2335], ["O", 0.7532, 0.8085, 0.9148], ["O", 0.7917, 0.7774, 0.2577], ["O", 0.0258, 0.188, 0.7034], ["Mg", 0.3887, 0.5565, 0.6917], ["Zr", 0.9822, 0.4108, 0.1729], ["Zr", 0.7611, 0.8073, 0.4411], ["O", 0.5499, 0.6041, 0.8167], ["O", 0.5367, 0.1326, 0.6588], ["O", 0.4321, 0.8232, 0.9606], ["O", 0.7332, 0.0138, 0.7412], ["O", 0.3084, 0.6482, 0.0422], ["O", 0.4033, 0.9633, 0.211], ["O", 0.4987, 0.8849, 0.7254], ["O", 0.1289, 0.0726, 0.4627], ["O", 0.6691, 0.4471, 0.3159], ["O", 0.022, 0.5098, 0.0243], ["Zr", 0.1292, 0.056, 0.845], ["Mg", 0.4775, 0.2501, 0.3023], ["Mg", 0.5137, 0.8222, 0.5584], ["Zr", 0.3834, 0.0196, 0.68], ["O", 0.2222, 0.1825, 0.9614], ["O", 0.7911, 0.4761, 0.8122], ["O", 0.2478, 0.9356, 0.7673], ["O", 0.2944, 0.1724, 0.7458], ["O", 0.8159, 0.2412, 0.9047], ["O", 0.4153, 0.4251, 0.305], ["Zr", 0.0792, 0.9185, 0.1322], ["Mg", 0.5702, 0.7816, 0.8583], ["O", 0.8801, 0.6526, 0.4997], ["Zr", 0.7284, 0.6003, 0.2313], ["O", 0.0346, 0.2656, 0.0763], ["Zr", 0.9202, 0.654, 0.9533], ["Zr", 0.6376, 0.4833, 0.9205], ["O", 0.7436, 0.2431, 0.6719], ["O", 0.5577, 0.6314, 0.1258], ["O", 0.1923, 0.9129, 0.9992], ["O", 0.8974, 0.4346, 0.6018]]}, "run_times": ["r²SCAN and HSE06 on the channel's crystal in our DFT code (8 atoms): 8 s on 16 vCPUs (Intel Xeon).", "melt, quench and vibrations of the glass with PET-MAD, 6 runs (98 atoms): 1,348 to 2,539 s each on 4 vCPUs (AMD EPYC).", "r²SCAN relaxation of the glass in our DFT code, 6 runs (98 atoms): 128 to 372 s each on 16 vCPUs (AMD EPYC, Intel Xeon).", "levels of the glass in our DFT code, once with HSE06 and twice with dielectric-dependent PBE0, 6 runs (98 atoms): 221 to 658 s each on 16 vCPUs (AMD EPYC, Intel Xeon).", "melt and quench of the insulator on the channel with PET-MAD, 10 runs (278 atoms): 1,064 to 1,774 s each on 16 vCPUs (AMD EPYC).", "r²SCAN relaxation of the stack in our DFT code, 10 runs (374 atoms): 166 to 396 s each on 16 vCPUs (AMD EPYC, Intel Xeon)."]}